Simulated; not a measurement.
{"property": "migration barrier of a dopant or an impurity", "host": "GaP", "host_structure": "zinc-blende", "guest": "Cl", "defect": "interstitial Cl", "charge": -1, "unpaired_electrons": 0, "choice_of_charge": "A rough first look in r²SCAN tried the charges +1 and −1. This one was taken as the lowest of those over part of the gap. It needn't be the stable one at a given Fermi level.", "definition": "The highest point of the lowest path that was found on which the guest can travel without end in at least one direction, counted from the defect's lowest form (a form is a relaxed local minimum), at a fixed charge and spin. As for diffusion in equilibrium, the path needn't pass through that form, though a guest that starts there has to get out of it first. The guest may take a host atom's site while that atom stays beside it (within 3.3 Å for the lowest form, unless the path has a lower one, and about 4.7 Å on the way, or 0.3 Å more in the larger cell). It leaves out the energy to form the defect, and any trapping at others.", "method": "Plane-wave PAW DFT in our DFT code, on the host's r²SCAN lattice, with the supercell fixed and all atoms free. Forms were relaxed from many starts and joined by climbing-image elastic bands, in r²SCAN at 420 eV, in 64 sites with 2×2×2 k-points. The search then went on from its low forms and hops in 216 sites with one mean-value k-point. In all it took 81 relaxations and 53 bands in r²SCAN. r²SCAN's barrier is from single points on the deciding structures, at 520 eV with 2×2×2 k-points. HSE06's adds to each of those the change from r²SCAN to HSE06 in the 64-site cell, where both relaxed the forms and the bands. HSE06 had no search of its own. The barrier has no spin polarisation. Single points at 420 eV, with the searches' k-points, then tested the lowest form and the highest saddle against r²SCAN's triplet and, if that lay under 2.5 eV above, against a start with opposite spins. Warnings about magnetism can come from those. A charged cell has a uniform background, and no correction, which would nearly cancel in a barrier. There is no zero-point, thermal, spin–orbit or added dispersion term.", "known_errors": "Against measured barriers of interstitials, r²SCAN missed 13 in covalent semiconductors, mostly silicon, by 0.11 eV on average (at worst 0.75 too low); 5 of H, Li and He in TiO₂, SnO₂ and In₂O₃ by 0.42 eV on average (at worst 1.15 too low); and 10 loosely measured ones, most in nitrides, by 0.43 eV on average (at worst 1.15 too low). HSE06 did about as well. None was of a halogen or in HfO₂, ZrO₂ or Al₂O₃, and a measured barrier can include trapping or be along a harder direction. The search can miss a lower form or path. A second one, with other random starts and twice the effort, moved 3 of 97 barriers by over 0.1 eV. VASP, on the same structures, came within 0.02 eV of 18 r²SCAN barriers of closed-shell defects in hosts with a gap, on average, and 0.11 at worst.", "migration_barrier_eV": {"r2SCAN": 0.64, "HSE06": 0.69}, "r2SCAN_barrier_is_for_travel": "in all three dimensions", "directions": {"about": "These are r²SCAN's as relaxed, and those by extent count from form A. Directions and planes are in the conventional cell, and stand for their equivalents, which together may span more dimensions than one path does. All but the lowest had a lighter search, and so are upper bounds.", "r2SCAN_barriers_by_extent_of_travel_eV": {"in all three dimensions": 0.64}}, "path": {"about": "Structures and energies here are r²SCAN's as relaxed, before the final single points, and energies count from form A. A letter stands for all of a form's copies by symmetry, and a hop may be taken either way. Up to five of the lowest forms are listed, with those on the path. Other atoms than those named may lie well off their sites.", "forms": {"A": {"r2SCAN_energy_eV": 0.0, "is": "Cl between the sites. Nearest to the guest are 4 Ga at 2.41 to 2.42 Å and 6 P at 2.88 Å."}, "B": {"r2SCAN_energy_eV": 0.09, "is": "Cl between the sites, with a displaced P atom 2.7 Å from it. Nearest to the guest are 1 Ga at 2.14 Å."}, "C": {"r2SCAN_energy_eV": 0.68, "is": "Cl between the sites. Nearest to the guest are 4 P at 2.61 Å and 6 Ga at 2.72 to 2.74 Å."}, "D": {"r2SCAN_energy_eV": 0.74, "is": "Cl between the sites. Nearest to the guest are 1 P at 2.20 Å, 1 Ga at 2.34 Å and 1 P at 2.52 Å."}}, "hops": [{"hop": 1, "between": ["B", "A"], "largest_moves": "Cl by 2.7 Å and P by 1.5 Å", "r2SCAN_energies_along_it_eV": [0.09, 0.1, 0.11, 0.21, 0.42, 0.64, 0.29, 0.0], "is_the_highest": true}, {"hop": 2, "between": ["B", "B"], "largest_moves": "Cl by 0.7 Å", "r2SCAN_energies_along_it_eV": [0.09, 0.1, 0.09, 0.1, 0.1]}], "a_sequence_of_hops_that_repeats": [1, 2, 1], "at_the_highest_saddle": "Nearest to the guest are 1 Ga at 2.23 Å and 3 Ga at 2.51 to 2.69 Å."}, "r2SCAN_as_relaxed_by_sites_in_the_supercell_eV": {"64": 0.74, "216": 0.64, "64, for the larger cell's form and saddle": 0.74}, "structures": {"about": "The cells are the host's r²SCAN ones. The atoms are those within 4.5 Å of the guest, in Å from it, as r²SCAN relaxed them. The saddle needn't lie beside the lowest form.", "space_group": "F-43m (216)", "conventional_cell_ang": [[5.451, 0.0, 0.0], [0.0, 5.451, 0.0], [0.0, 0.0, 5.451]], "supercell_ang": [[0.0, -16.353, 0.0], [-16.353, 0.0, 0.0], [0.0, 0.0, -16.353]], "lowest_form": ["Cl 0.00 0.00 0.00", "Ga 1.39 -1.39 1.39", "Ga -1.40 -1.40 -1.40", "Ga 1.40 1.40 -1.40", "Ga -1.40 1.40 1.40", "P 0.00 -2.88 0.00", "P 0.00 0.00 -2.88", "P 0.00 0.00 2.88", "P 2.88 0.00 0.00", "P 0.00 2.88 0.00", "P -2.88 0.00 0.00"], "highest_saddle": ["Cl 0.00 0.00 0.00", "Ga 0.39 -1.55 1.55", "Ga 0.98 1.63 -1.63", "Ga -1.87 -1.21 -1.50", "Ga -1.87 1.50 1.21", "P 2.71 0.50 -0.50", "P -0.70 -2.83 -0.12", "P -0.70 0.12 2.83", "P -0.52 0.20 -2.94", "P -0.52 2.95 -0.20", "P -3.29 0.16 -0.16", "Ga 3.66 -1.19 -1.60", "Ga 3.66 1.60 1.19", "P 2.20 -2.57 2.57", "Ga 0.82 -3.96 -1.51", "Ga 0.82 1.51 3.96", "P 2.17 -2.55 -2.86", "P 2.17 2.86 2.55", "Ga 0.83 -1.19 -4.26", "Ga 0.83 4.26 1.19"]}, "warnings_in_any_run_including_those_set_aside": {"cutoff_below_recommended": "The cutoff of 420 eV is below the recommended 500 eV.", "barrier_in_doubt": "The path is highest at an end point, so it has no barrier, to the accuracy of force_tolerance.", "neb_end_point": "The first end point is at least 0.079 eV higher than another geometry on the same side of the energy maximum, so the barrier from this end point is underestimated.", "lost_moment": "An atom or the cell lost its initial magnetic moment."}, "run_times": ["a first look at one charge, with several r²SCAN relaxations side by side, in our DFT code (65 atoms): 405 s on 16 vCPUs (AMD EPYC).", "a stretch of the search, which is many r²SCAN relaxations and elastic bands, in our DFT code, 4 runs (65 to 217 atoms): 3,431 to 6,583 s each on 16 vCPUs (AMD EPYC).", "r²SCAN single point, in our DFT code, 2 runs (65 atoms): 48 s each on 16 vCPUs (AMD EPYC).", "r²SCAN single point, at the higher cutoff and on the finer mesh, in our DFT code, 4 runs (217 atoms): 241 to 401 s each on 16 vCPUs (AMD EPYC).", "relaxations in r²SCAN and then in HSE06, in our DFT code, 2 runs (65 atoms): 119 to 249 s each on 16 vCPUs (AMD EPYC).", "elastic bands in r²SCAN and then in HSE06, with their ends' relaxations, in our DFT code, 2 runs (65 atoms): 655 to 1,026 s each on 16 vCPUs (AMD EPYC).", "HSE06 single point, in our DFT code (65 atoms): 147 s on 16 vCPUs (AMD EPYC).", "r²SCAN single points that test a closed shell against spin-polarised states, in our DFT code (217 atoms): 738 s on 16 vCPUs (AMD EPYC).", "r²SCAN and HSE06 single points that test a closed shell against spin-polarised states, in our DFT code, 2 runs (65 atoms): 777 to 1,000 s each on 16 vCPUs (AMD EPYC)."]}